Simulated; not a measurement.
{"formula": "RbI3", "space_group": "Pnma", "property": "relaxed structure and formation energy", "method": {"name": "r²SCAN+rVV10", "program": "dft", "known_error": "On compounds with a large volume per atom in our tests, it missed measured formation enthalpies by 0.06 eV per atom and volumes by 1.7% on average. Its competing phases and elements may have used one too. Put on one zero, their energies agreed within 0.13 meV per atom in nine of ten, but about one magnetic run in fifty ended in another state."}, "notes": ["A learned potential took the relaxation's first steps, and DFT finished it. No distortion of lower symmetry was looked for, except any that an order of spins or orbitals brings, so the crystal may be unstable against one.", "The values with spin–orbit coupling rest on a further run, with no atom moved. All the others leave it out.", "The hull is built from a list of measured and predicted phases of these elements, in the same method. Most of those were relaxed by a learned potential and then loosely by DFT, which in a few left the potential's cell as it was.", "A label such as I1 counts that element's sites, in the structure's order.", "The formation energy is relative to bcc Rb and solid I₂.", "Our list of phases has no other structure of this formula, so none was compared.", "The gap of a halide in r²SCAN+rVV10 is typically 25 to 35% too narrow, by our tests.", "With spin–orbit coupling a gap in r²SCAN+rVV10 is usually too narrow, so it needn't be nearer the real one than the gap without."], "values": {"formation_energy_eV_per_atom": -0.905, "energy_above_hull_meV_per_atom": 0, "cohesive_energy_eV_per_atom": 2.2, "band_gap_eV": 1.97, "gap_is_direct": false, "least_direct_gap_eV": 2.08, "density_g_per_cm3": 4.52, "volume_Å3_per_atom": 42.83, "magnetic_order": "none", "formation_energy_with_spin_orbit_eV_per_atom": -0.895, "band_gap_with_spin_orbit_eV": 1.82, "least_direct_gap_with_spin_orbit_eV": 1.83, "dimensions_of_bonding": 3, "is_polar": false, "nearest_neighbours_Å": {"I–I": 2.88, "Rb–I": 3.62}, "neighbours": {"Rb": "10 I at 3.62 to 4.12 Å [1 more I at 4.72 Å]", "I1": "2 I at 2.88 and 3.02 Å (179° apart) and 2 Rb at 3.95 Å", "I2": "1 I at 3.02 Å and 4 Rb (1 at 3.62 and 3 at 3.72 Å)", "I3": "1 I at 2.88 Å and 4 Rb (1 at 3.75, 1 at 3.87 and 2 at 4.12 Å)"}, "lowest_mixture_of_other_formulas": [{"formula": "RbI4", "space_group": "P2_1/c", "share_of_atoms": 0.833, "formation_energy_eV_per_atom": -0.721, "structure_is_by_analogy": true}, {"formula": "RbI", "space_group": "Fm-3m", "share_of_atoms": 0.167, "formation_energy_eV_per_atom": -1.71, "structure_is_from": "the Materials Project"}], "energy_above_that_mixture_meV_per_atom": -19}, "measured": ["Measured: formation enthalpy -346.4 kJ/mol (298.15 K, National Bureau of Standards evaluation of solid-state cell and decomposition-pressure data).", "Measured: formation enthalpy -345 kJ/mol (orthorhombic).", "Measured: formation enthalpy -82.8 kcal/mol (298 K)."], "structure": {"cell": {"a": 10.742, "b": 6.556, "c": 9.73}, "sites": [["Rb", "4c", 0.1695, 0.25, 0.0272], ["I", "4c", 0.1253, 0.25, 0.5443], ["I", "4c", 0.3428, 0.25, 0.3468], ["I", "4c", 0.4228, 0.25, 0.7625]], "relaxed_in": "r²SCAN+rVV10", "before_relaxation": {"source": "a calculated one from the Materials Project", "space_group": "Pnma", "cell": {"a": 10.88, "b": 6.76, "c": 9.948}, "sites": [["Rb", "4c", 0.173, 0.25, 0.0255], ["I", "4c", 0.1266, 0.25, 0.545], ["I", "4c", 0.3408, 0.25, 0.3512], ["I", "4c", 0.427, 0.25, 0.7643]]}}, "notes_on_the_results": {"notes": ["The relaxed crystal is itself among the listed phases, one from the Materials Project, and the Materials Project or the COD lists a sample in its space group.", "No moments survive from a start with parallel spins.", "The band gap is indirect, from a point near k = (0, 0.3, 0) to the zone-boundary point k = (0, 0, 0.5). The least direct gap lies at a point near k = (0.39, 0.03, 0.06). Here k is in the reciprocal axes of the conventional cell."]}, "run_times": {"relaxation_and_ground_state": ["r²SCAN+rVV10 single point, 2 runs (16 atoms): 13 s (12 k-points) and 33 s (16 k-points, spin-polarised) on 4 vCPUs (AMD EPYC).", "r²SCAN+rVV10 relaxation, 2 runs (16 atoms): 15 s (60 k-points, 2 steps) and 36 s (16 k-points, 9 steps) on 16 vCPUs.", "r²SCAN+rVV10 single point with band energies, 3 runs (16 atoms, 16 k-points): from 14 s (bands at 27 k-points) to 21 s (bands at 54 k-points) on 16 vCPUs (AMD EPYC), summing to 53 s.", "r²SCAN+rVV10 single point with band energies (16 atoms, 16 k-points, bands at 4 k-points): 19 s on 4 vCPUs (AMD EPYC).", "r²SCAN+rVV10+SOC single point with band energies, 2 runs (16 atoms, 12 k-points): 27 s (bands at 16 k-points) and 27 s (with a search for the band edges over many further k-points) on 16 vCPUs (AMD EPYC).", "Together these used 46 vCPU-minutes."]}}